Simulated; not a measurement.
{"formula": "ThSiO4", "space_group": "I4_1/amd", "property": "refractive index and optical absorption", "method": {"name": "r²SCAN by independent particles, moved to HSE06's gap, without excitons, local fields, phonons or spin–orbit coupling", "program": "dft", "known_error": "In our tests on 54 crystals with direct gaps over 1.2 eV, it missed the refractive index measured below the gap by 3% on average, while Abbe numbers were about a quarter too high, and absorption near the edge was often only half the measured."}, "notes": ["The onsets share the error of HSE06's gap. In our tests on 19 crystals other than halides to which it gave over 6 eV, HSE06 missed the measured gap, mostly an edge of absorption, by 0.65 eV on average, and was usually too narrow.", "The remaining notes are on the crystal's structure and ground state.", "The gap in r²SCAN is typically 20 to 30% too narrow, by our tests."], "structure": {"origin_choice": 2, "cell": {"a": 7.151, "c": 6.328}, "sites": [["Th", "4a", 0, 0.75, 0.125], ["Si", "4b", 0, 0.25, 0.375], ["O", "16h", 0, 0.0738, 0.2098]], "relaxed_in": "r²SCAN", "starting_structure": "a measured one from the Crystallography Open Database"}, "values": {"refractive_index_at_long_wavelengths": 1.81, "electronic_permittivity": 3.26, "refractive_index_at_589_nm": 1.83, "refractive_index_at_589_nm_by_polarisation": {"across c": 1.81, "along c": 1.86}, "birefringence_at_long_wavelengths": 0.052, "birefringence_at_589_nm": 0.054, "abbe_number": 60, "onset_of_direct_absorption_at_1_per_μm_eV": 7.01, "onset_above_band_gap_eV": 0.08, "onset_of_direct_absorption_at_10_per_μm_eV": 7.17, "direct_absorption_at_589_nm_per_μm": 0, "efficiency_of_an_ideal_solar_cell_0.5_μm_thick_by_direct_absorption_percent": 0.0}, "measured": ["Measured: refractive index 1.8 (thorite, at 589 nm, anisotropic crystal).", "Measured: refractive index 1.827 (thorite, at 589 nm, in the basal plane, synthetic).", "Measured: refractive index 1.888 (at 589 nm, along c, sodium light).", "Measured: refractive index 1.8 (thorite, at 589 nm).", "Measured: refractive index 1.827 (α, zircon type (thorite), at 589 nm, in the basal plane, grown from tungstate melt).", "Measured: refractive index 1.885 (α, zircon type (thorite), at 589 nm, along c, grown from tungstate melt).", "Measured: refractive index 1.823 (thorite, single crystal, in the basal plane).", "Measured: refractive index 1.888 (α, zircon type (thorite), at 589 nm, along c, grown from fluoride melt)."], "ground_state": {"method": "r²SCAN", "program": "dft", "energy_above_hull_meV_per_atom": 0, "magnetic_order": "none"}, "notes_on_the_results": {"notes": ["Every transition is moved up by 1.32 eV, which makes the least direct gap 7.01 eV, as in HSE06. The band gap in HSE06 is 6.92 eV, and without phonons nothing is absorbed between the two.", "The transition across r²SCAN's least direct gap, at Γ, is forbidden or nearly so: its Kane energy 2|p|²/m is under 0.01 eV. The first transition at that point whose mean Kane energy is 1 eV or more lies 0.54 eV higher.", "Some polarisation reaches 1 per μm at 7.01 eV, and at 7.27 eV all of them do, a spread of 0.26 eV. By axis, it is first reached at 7.01 eV across c and 7.27 eV along c.", "Up to 14 eV, the mean ε₂, smoothed, has peaks of 3.2 at 9.1 eV, 5.1 at 11.1 eV and 3.3 at 13.0 eV."]}, "run_times": {"this_property": ["HSE06 single point with band energies (12 atoms, 32 k-points, bands at 2 k-points): 19 s on 16 vCPUs (Intel Xeon).", "r²SCAN single point with independent-particle optics, 2 runs (12 atoms, 5×5×5 k-mesh): 9 s (1 k-point for the optics, 49 empty bands) and 60 s (62 empty bands) on 4 vCPUs (AMD EPYC).", "Together these used 9.7 vCPU-minutes."]}}